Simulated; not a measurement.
{"formula": "Zr5Zn4Si4", "space_group": "I4/m", "property": "Bader charges", "method": {"name": "r²SCAN, with Bader's analysis of the density", "program": "our DFT code", "known_error": "In our tests on over 100 crystals, our DFT code's and VASP's mean charges of an element differed by 0.01 e in the median, and by about 0.3 e at most, in perchlorates, where our DFT code's match a calculation with all the electrons."}, "notes": ["Sites are numbered by element in the order of the structure's list, and are given only where an element's atoms differ by 0.05 e or more.", "A Bader charge is not an oxidation state: in a salt it's usually smaller, and in an alloy it also counts how the atoms share the space.", "Our own script averages the atoms' charges, and gives any maximum of the density on a bond between two like atoms of a non-metal or metalloid to those atoms.", "Electrons between the atoms, as in an electride, count as an atom's unless the density has a maximum there."], "values": {"mean_charges_e": {"Zr": 1.25, "Zn": -0.13, "Si": -1.43}, "charges_of_unlike_sites_e": {"Zr1": 1.06, "Zr2": 1.29}, "mean_basin_volumes_Å3": {"Zr": 15.7, "Zn": 14.8, "Si": 20.8}}, "structure": {"cell": {"a": 10.776, "c": 3.799}, "sites": [["Zr", "2a", 0, 0, 0], ["Zr", "8h", 0.2988, 0.3708, 0], ["Zn", "8h", 0.1042, 0.5855, 0], ["Si", "8h", 0.0595, 0.2452, 0]], "relaxed_in": "r²SCAN", "starting_structure": "a calculated one from the Alexandria database"}, "ground_state": {"method": "r²SCAN", "program": "our DFT code", "energy_above_hull_meV_per_atom": 82, "magnetic_order": "none"}, "run_times": {"this_property": ["Our DFT code, r²SCAN single point with Bader charges (13 atoms, 648 k-points): 19 s on 16 vCPUs (AMD EPYC)."]}}